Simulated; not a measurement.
{"formula": "Pu4Cl5F4", "space_group": "I4/m", "property": "plasma frequency and Fermi velocity", "method": {"name": "r²SCAN+U (U = 1 eV on Pu)", "program": "The DFT code and BoltzTraP2 26.3.1", "known_error": "In our tests on 28 metals, its plasma frequencies missed the measured ones by 13% in the median and were mostly too high, most of all in the magnets Fe and FeSn, at 1.7 and 2.6 times the measured."}, "notes": ["BoltzTraP2 interpolated the bands from 294 irreducible k-points. The sums over the Fermi surface are at 300 K, without spin–orbit coupling. The plasma frequency is Drude's, unscreened. All electrons are taken to have one mean free path λ, which isn't calculated. Correlations that make electrons heavier are left out.", "In reality an actinide's 5f bands are much changed by spin–orbit coupling and by correlation, which are left out, so these figures are only a rough guide wherever those bands reach the Fermi level.", "These figures depend on the U, and this method can leave a real Mott insulator metallic.", "These are the figures of the magnetic order that is given, and can change much with that order.", "The remaining notes are on the crystal's structure and ground state.", "The ground state's moments on plutonium are the spins alone, without the orbital moments that spin–orbit coupling brings. The real moments on plutonium, and their order, may be quite different, and in many such metals they vanish.", "r²SCAN+U can choose the wrong magnetic order, or give one to a crystal that really has none."], "caution": "The crystal's structure or ground state is in some doubt; see the notes after the results.", "structure": {"cell": {"a": 11.175, "c": 4.141}, "sites": [["Pu", "8h", 0.0483, 0.2706, 0], ["Cl", "2a", 0, 0, 0], ["Cl", "8h", 0.2948, 0.366, 0], ["F", "8h", 0.1123, 0.5806, 0]], "relaxed_in": "r²SCAN+U (U = 1 eV on Pu)", "starting_structure": "a calculated one from the Alexandria database"}, "values": {"plasma_frequency_eV": 0.55, "rms_fermi_velocity_1e5_m_per_s": 0.48, "resistivity_times_mean_free_path_1e-16_ohm_m2": 86.3, "lowest_plasma_frequency_eV": 0.39, "highest_plasma_frequency_eV": 0.78, "resistivity_times_mean_free_path_along_best_axis_1e-16_ohm_m2": 42.5, "resistivity_times_mean_free_path_along_worst_axis_1e-16_ohm_m2": 178, "spin_polarisation_of_current_percent": 100}, "ground_state": {"method": "r²SCAN+U", "program": "dft", "energy_above_hull_meV_per_atom": 0, "magnetic_order": "ferromagnetic", "kind_of_order_is_decided_in_this_method": false}, "notes_on_the_results": {"notes": ["The plasma frequency is 0.39 eV in the ab plane and 0.78 along c, with a root mean square of 0.55.", "The resistivity times λ is 178 × 10⁻¹⁶ Ω m² in the ab plane and 42.5 along c, with a harmonic mean of 86.3.", "The mean plasma frequency is 0.55 eV for the majority spin and 0.00 eV for the minority spin, which add in squares. In these sums the two spins have 1.02 and 0.00 states per eV and atom. With one relaxation time, the current's spin polarisation is 100%, in favour of the majority spin.", "The remaining notes are on the crystal's structure and ground state.", "The lowest calculated mixture of competing phases rests on the fitted energy of Pu, with which that metal's compounds can be off by 1 eV for each of its atoms. Alloys and other metal-rich compounds of Pu are left out in r²SCAN+U, and one of them might lower the mixture.", "The magnetic order is undecided, since the lowest states are too close to rank with confidence.", "The crystal comes out as a metal with its U, which suits insulators: a U favours moments, and an order of charges or orbitals that would open a gap can be missed."]}, "run_times": {"this_property": ["r²SCAN+U single point with band energies, 5 runs (13 atoms, 384 k-points, spin-polarised): from 54 s (bands at 320 k-points) to 3.6 min (bands at 294 k-points) on 16 vCPUs, summing to 8.9 min.", "BoltzTraP2, band interpolation and Boltzmann transport, 3 runs (13 atoms, 4 bands): from 2 s (53 irreducible k-points) to 3 s (294 irreducible k-points) on 4 vCPUs (AMD EPYC), summing to 7 s.", "Together these used 2.4 vCPU-hours."]}}